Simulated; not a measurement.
{"film": "amorphous In–Ga–Mg oxide (In:Ga:Mg = 1:1:1)", "defect": "an oxygen vacancy", "series": "Oxygen vacancies in amorphous In–Ga–Mg oxide (In:Ga:Mg = 1:1:1), from site to site", "method": "Plane-wave PAW DFT in our DFT code, at the one k-point (¼, ¼, ¼) and at the film's own fixed lattice. r²SCAN found the structures, with the middle of a smooth cutoff at 330 eV in the searches and then at 540 eV. HSE06, DD-PBE0 and HISS are single points at those structures, at 510 eV. DD-PBE0 has 1/ε∞ = 0.3 of exact exchange, by the film's calculated ε∞, and HISS is a double range-separated hybrid. An even number of electrons was relaxed without spin, and then tested for a lower magnetic state in r²SCAN, but in the hybrids only at saddles with a narrow gap. \"HSE06, relaxed\" is no single point, but has each structure converged again in HSE06. At each charge DFT relaxed starting structures about the site, and for a full shell that stayed there a learned potential proposed more. The lowest form at the site was taken, which needn't be the lowest in the cell. Where hops were searched, it then settled, step by step, into any lower minimum that it reaches with its electrons kept, either over less than 0.2 eV or, if that minimum is no hop away, by a way no higher than its lowest hop. Values are for the settled form unless they say otherwise. A vacancy lies at that O site of the perfect film which is left over when all O are matched to those by the least movement, so it can move while trapped electrons stay on some of the same metals. An ionised one often settles at another site, and its main level then includes that move. Annealing, which wasn't done, would let an ionised one find lower sites and the glass close up further about it, and so raise its levels. Where no other start held two electrons, some moved metals or an O by 1 to 3 Å to make room for them, and how fast such a form arises is unknown. A formation energy has the Fermi level at the conduction edge, counts O from ½O₂ and H from ½H₂ at rest, and has Kumagai and Oba's correction for a charge's images. A level (q/q′) is the Fermi level at which those charges tie. Levels are counted from the same method's conduction edge in the perfect cell, with its atoms at rest, so a negative one is in the gap and a positive one in the band. That edge is at Γ, from a 2×2×2 mesh. Electrons that spread over more than a quarter of the atoms are the band's, and give no value. Atoms' shares and charges, lengths and harmonic wavenumbers are r²SCAN's. A free energy adds the ideal gas and three modes for each atom that comes or goes, and no other change in the film's vibrations or edges. To see whether the glass itself had relaxed, each full shell's form was undone, with any missing O put back in the best of up to 25 holes. A form one hop away wasn't, and may include such a gain. It's the end of one of the lowest few hops, and others may end lower. A metal counts as bonded to O and to H within 2.65 and 2.45 Å for In, 2.35 and 2.2 Å for Ga and 2.65 and 2.45 Å for Mg. A bond to O is broken or made if it passes that by 0.15 Å on both sides. Coordinates are in Å from the O, the vacant site, the H or the middle of two H.", "film's_making": "The film is modelled by 6 cubic and periodic cells of 154 atoms, with no surface and no hydrogen of their own. They're fully oxidised (In at +3, Ga at +3, Mg at +2), so no cation dopes them, and they have no carriers. A learned potential cooled each from a melt, at 30 K/ps from 1,900 to 700 K, at no pressure. Its cations began mixed at random, and cells so small can't show whether they would separate. r²SCAN relaxed the cells to zero pressure, though a cube keeps a shear stress, mostly of 1 to 2 GPa, and aged them: it put a vacancy (neutral, and +2) or a proton at each O, or a hydride beside each metal atom, relaxed, undid that and relaxed again, and kept forms that were over 0.04 eV lower with no O–O or metal–metal bond. A wider search can still find lower ones. A sputtered or ALD film isn't made so, and its structure may differ.", "known_errors": "A random sample of defects was repeated, across some tens of amorphous oxides of In or Sn with various other cations. At the same structures, 34 r²SCAN levels differed in VASP by 0.03 eV, and 70 formation energies by 0.05 (root mean squares; 2 and 4% of the gap). From each method's conduction edge, 136 levels lay on average 0.53 eV higher in r²SCAN than in the RPA with G₀W₀'s edge, and 0.38 higher in HSE06 (20 and 14% of G₀W₀'s gap). DD-PBE0's and HISS's differed from the RPA's by 2 and 4% of it (root mean squares), though their gaps are 19 and 23% wider. None of those was a one-electron level, or that of a hydroxyl's own search. The following tests are of the same methods in amorphous In–Ga–Zn oxides, and not in this film. At 34 sites r²SCAN's search was repeated with twice the effort and another seed. Of their 60 forms, 49 kept their energy within 0.05 eV. Seven came out lower, by up to 0.4 eV (about 30% of r²SCAN's gap), and four higher, by up to 0.75. Forms in five compositions were relaxed again in cells eight times as large, in r²SCAN at the lower cutoff and with no new search. Some bare vacancies then gave their electrons to the band, and fell by 0.4 to 1.5 eV (30% of r²SCAN's gap or more), so the small cell can hold forms that a film wouldn't. They were all three neutral ones whose filled level lay within 0.3 eV of the conduction edge, three of 13 from there to 0.7, and seven of nine at +1 within 0.6, but none of 13 deeper forms. With electrons kept at the defect, 39 levels moved by 0.05 eV (root mean square; 4% of that gap), and 81 formation energies by 0.06, but 20 others, in which more than five atoms move over 0.5 Å, by 0.18 (15%). Where the ionised vacancy barely stays at its site, how far it settles depends on the search. ", "lab_check": "Nothing that this method gives for defects in this film has been checked against measurements. Against six measured amorphous oxides with Sn or Mg, HSE06's gaps were on average 31% too narrow, and HISS's and DD-PBE0's 12 and 15% off (root mean squares). What follows is of the same method in oxides of In, Ga and Zn alone. We found no measured thermodynamic level or formation energy of this defect in an amorphous film, so those and their trends with composition are unchecked. In crystalline ZnO, each method makes the vacancy deep, with no stable +1 charge, as is observed. Its filled level's depth there was 32% (1.0 eV) less than its absorption peak's energy in HSE06, which misses our bar of 0.8 eV, and 9 to 11% less in DD-PBE0 and HISS. With no bar set, 53 neutral vacancies' filled levels in amorphous InGaZnO₄ were compared with the mean optical depths of states in two sorts of transistor, which were put down to vacancies only by comparison with DFT. On average HSE06's were 17 and 31% too shallow, DD-PBE0's 36 and 13% too deep, and HISS's within 15%. HSE06's gap of amorphous InGaZnO₄ is 21% under measured ones, and DD-PBE0's and HISS's are 8 to 9% over.", "cell": {"atoms": "In22 Ga22 Mg22 O88", "side_Å": 12.46, "film's_density_g/cm³": 5.2}, "site": "cell 4, site 93 (In3Mg), an O that was chosen at random, apart from its cell's others", "that_O_in_the_perfect_film": {"its_metals_(and_how_many_O_each_has)": "Mg at 2.12 Å (5 O), In at 2.12 Å (5 O), In at 2.15 Å (5 O), In at 2.17 Å (6 O)", "Bader_charge_e": -1.33, "electron's_potential_energy_over_the_mean_at_O_eV": 0.12, "atoms_within_3.5_Å_xyz": "O 0.00 0.00 0.00; Mg 2.04 0.01 -0.57; In 0.22 -1.86 1.01; In -0.84 -0.05 -1.98; In -1.01 1.75 0.80; O 1.62 -2.07 -0.58; O -2.20 1.32 -1.03; O 2.38 0.80 1.24; O 0.31 2.89 -0.67; O -1.71 -2.39 0.57; O 1.89 0.63 -2.38; O -0.04 -1.83 -2.77; O -2.82 0.83 1.70; O -0.12 2.22 2.66"}, "cell's_gap_eV": {"r²SCAN": 1.87, "HSE06": 2.9, "DD-PBE0": 4.09, "HISS": 3.84, "HSE06, relaxed": 2.98}, "calculated_static_permittivity_in_the_correction": 12.0, "charges": [{"charge": "+2", "starting_structures": "29, of which 2 went to another place or bonding", "has_settled_at_another_O_site": {"its_metals_(and_how_many_O_each_has)": "Mg at 2.00 Å (5 O), In at 2.04 Å (5 O), In at 2.06 Å (5 O)", "Bader_charge_e": -1.35, "electron's_potential_energy_over_the_mean_at_O_eV": 0.85}, "from_the_chosen_site_Å": 2.8, "film's_change": {"furthest_move": "O by 2.55 Å", "move_over_0.5_Å": "4 O", "bonds_broken": "3 In–O and 1 Mg–O", "bonds_made": "5 In–O"}, "atoms_within_3.5_Å_xyz": "O 1.39 -0.12 1.65; In 1.21 -1.81 0.58; In -0.13 1.41 1.77; Mg -0.28 -1.04 -2.11; O -2.08 -0.81 -1.19; O 0.10 2.61 0.06; O 1.53 -1.58 -1.44; O -0.64 -2.62 1.09; O -2.32 1.16 1.45; In -3.28 0.88 -0.41; O -2.03 2.05 -1.91", "formation_energy_eV": {"r²SCAN": 3.51, "HSE06": 3.62, "DD-PBE0": 4.64, "HISS": 4.54, "HSE06, relaxed": 3.72}, "of_which_the_images'_correction_in_r²SCAN_eV": 0.47, "formation_energy_at_the_chosen_site,_before_it_settles_eV": {"r²SCAN": 4.05, "HSE06": 4.23, "DD-PBE0": 5.27, "HISS": 5.21, "HSE06, relaxed": 4.32}}, {"charge": "+1", "starting_structures": "5, of which 1 gave electrons to the conduction band", "trapped_electrons": {"of_the_highest_filled_level": "In with 3 O has 30% (and gains 0.47 e), In with 5 O has 7% (and gains 0.13 e)", "closest_of_those_metals": "In–In at 3.44 Å, against 3.81 in the perfect film"}, "film's_change": {"furthest_move": "O by 0.58 Å", "move_over_0.5_Å": "1 O", "bonds_made": "1 In–O"}, "trapped_electrons'_Kohn–Sham_level_eV": {"r²SCAN": -0.89, "HSE06": -1.38, "DD-PBE0": -2.4, "HISS": -1.87, "HSE06, relaxed": -1.38}, "formation_energy_eV": {"r²SCAN": 4.15, "HSE06": 4.18, "DD-PBE0": 4.78, "HISS": 4.95, "HSE06, relaxed": 4.24}, "of_which_the_images'_correction_in_r²SCAN_eV": 0.16}, {"charge": "0", "starting_structures": "32, of which 6 gave electrons to the conduction band", "trapped_electrons": {"of_the_highest_filled_level": "In with 3 O has 26% (and gains 0.81 e), In with 5 O has 10% (and gains 0.27 e)", "closest_of_those_metals": "In–In at 3.03 Å, against 3.81 in the perfect film"}, "film's_change": {"furthest_move": "In by 0.70 Å", "move_over_0.5_Å": "1 In"}, "atoms_within_3.5_Å_xyz": "In 0.12 -1.16 1.00; In -0.96 1.67 0.88; In -0.78 -0.05 -2.22; O -2.00 1.10 -0.95; Mg 2.39 0.00 -0.73; O 1.57 -1.89 -0.56; O 2.27 0.75 1.14; O -1.64 -2.35 0.58; O 0.34 2.83 -0.64; O 1.70 0.59 -2.41; O -0.01 -1.86 -2.82; O -2.85 0.86 1.72; O 1.72 -1.70 2.49", "trapped_electrons'_Kohn–Sham_level_eV": {"r²SCAN": -0.89, "HSE06": -1.44, "DD-PBE0": -2.45, "HISS": -1.91, "HSE06, relaxed": -1.52}, "formation_energy_eV": {"r²SCAN": 3.62, "HSE06": 3.42, "DD-PBE0": 3.54, "HISS": 3.89, "HSE06, relaxed": 3.43}}], "level_(+2/0)_from_the_conduction_edge_eV": {"r²SCAN": 0.05, "HSE06": -0.1, "DD-PBE0": -0.55, "HISS": -0.33, "HSE06, relaxed": -0.15}, "stable_charge_at_the_conduction_edge,_before_any_hop": {"r²SCAN": "+2", "HSE06": "0", "DD-PBE0": "0", "HISS": "0", "HSE06, relaxed": "0"}, "those_methods_agree_on_it": false, "levels_with_every_charge_at_the_chosen_site_eV": {"(+2/0)": {"r²SCAN": -0.22, "HSE06": -0.4, "DD-PBE0": -0.86, "HISS": -0.66, "HSE06, relaxed": -0.45}, "(+2/+1)": {"r²SCAN": 0.09, "HSE06": -0.05, "DD-PBE0": -0.49, "HISS": -0.26, "HSE06, relaxed": -0.08}, "(+1/0)": {"r²SCAN": -0.53, "HSE06": -0.76, "DD-PBE0": -1.24, "HISS": -1.06, "HSE06, relaxed": -0.81}}, "correlation_energy_U_there,_the_second_electron's_level_less_the_first's_eV": {"r²SCAN": -0.62, "HSE06": -0.71, "DD-PBE0": -0.74, "HISS": -0.8, "HSE06, relaxed": -0.73}, "repeats": [{"method": "Exact exchange with RPA correlation in our DFT code, on r²SCAN's orbitals, with a screening cutoff of 200 eV and at the same k-point and structures. The program warns of so coarse a mesh, but in one InGaZnO₄ cell a 2×2×2 one moved a level and two barriers by under 0.01 eV (about 1% of a barrier). The gap and the edge are G₀W₀'s, on r²SCAN, with a 2×2×2 mesh and a screening cutoff of 100 eV, and the images' correction is r²SCAN's.", "cell's_gap_eV": 3.42, "level_(+2/0)_from_the_conduction_edge_eV": -0.55}], "note_on_the_runs": "A run of rough relaxations has up to four, with the time of all and the steps of the longest.", "run_times": ["rough r²SCAN relaxations of a search, in our DFT code, 32 runs (153 to 154 atoms): 50 to 769 s each on 4 vCPUs (AMD EPYC, Intel Xeon).", "relaxations with a learned potential, and not DFT, 2 runs (153 atoms): 3 to 5 s each on one shared H100.", "r²SCAN relaxation and single point, in our DFT code, 6 runs (153 to 154 atoms): 157 to 476 s each on 8 vCPUs (AMD EPYC, Intel Xeon).", "single points in HSE06, DD-PBE0, HISS, with the search for lower states, in our DFT code, 4 runs (153 atoms): 511 to 4,149 s each on 16 vCPUs (AMD EPYC, Intel Xeon).", "HSE06 relaxation and single point, in our DFT code, 4 runs (153 atoms): 292 to 1,539 s each on 16 vCPUs (AMD EPYC, Intel Xeon).", "the molecule O₂ in each method, in our DFT code (2 atoms): 476 s on 8 vCPUs (Intel Xeon).", "r²SCAN force constants by finite differences, in our DFT code (154 atoms): 151 s on 8 vCPUs (AMD EPYC).", "single point with r²SCAN, then GW, in our DFT code (154 atoms): 32 s on one H100.", "single point with r²SCAN, then the RPA, in our DFT code, 2 runs (153 atoms): 75 to 87 s each on one H100.", "single points in HSE06, DD-PBE0, HISS, with the search for lower states, in our DFT code (154 atoms): 39 s on one H100.", "HSE06 relaxation and single point, in our DFT code (154 atoms): 21 s on one H100.", "single points in r²SCAN, HSE06, DD-PBE0, HISS, with the search for lower states, in our DFT code (154 atoms): 97 s on one H100.", "single points in HSE06, with the search for lower states, in our DFT code (154 atoms): 34 s on one H100."]}